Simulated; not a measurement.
{"formula": "Ca5Ga2As6", "space_group": "Pbam", "property": "point defect", "of": {"defect": "Se on As's site", "site": ["As", "4h", 0.1561, 0.0976, 0.5]}, "method": {"name": "r²SCAN supercell at one k-point, searched from several starting structures in PBEsol, corrected for its size, and set against HSE06's band edges", "program": "VASP 6.6.1, with our DFT code for the band edges and the permittivity, and pydefect 0.10.1 for the correction"}, "notes": ["Charges from +1 to −1 were calculated, in a supercell of 78 atoms whose images lie 11.4 Å apart. There, at one mean-value k-point, away from Γ, VASP relaxed 13 defect structures with PBEsol, and then, with r²SCAN, the best at each charge that the defect held. A relaxation stops, often at its first step in the second functional, once it is predicted to gain under 4 meV more in the first or 8 meV in the second, and that gain is counted. One that runs out of steps may have up to 50 meV left. The size correction (after Kumagai and Oba) uses a static permittivity of 15.6 to 19.2 by axis, from our DFT code's perturbation theory with r²SCAN. That functional gives this crystal a direct gap of only 0.39 eV, so the permittivity is a rough one, from a coarse k-mesh that avoids the points of high symmetry. Of three sites it is on the one that is lowest at a charge of +1, by 0.34 and 0.73 eV in PBEsol. Its other charges were started only there, and on another site its levels may differ."], "caution": "Some of these results are doubtful; see the notes after them.", "values": {"host_band_gap_eV": 0.7, "stable_charges": [1, 0, -1], "transition_levels": [{"charges": "+1/0", "above_valence_band_eV": 0.52, "below_conduction_band_eV": 0.18}, {"charges": "0/-1", "above_valence_band_eV": 0.53, "below_conduction_band_eV": 0.17}], "formation_energy_with_fermi_level_at_valence_band_top_eV": {"+1": 0.59, "0": 1.12, "-1": 1.64}, "formation_energy_with_fermi_level_in_mid_gap_eV": 0.94, "growth_for_these_energies": {"favours_the_defect": "most", "chemical_potentials_from_elements_at_0_K_eV": {"Se": -2.46, "As": -0.5}, "in_equilibrium_with": ["solid Ca₃Ga₂As₄ (structure by analogy)", "solid CaSe from the Materials Project"]}, "unpaired_electrons": {"+1": 0, "0": 1, "-1": 0}, "capture_of_a_carrier": {"charge_before": 0, "captures": "hole", "zero_phonon_line_eV": 0.52, "relaxation_energy_eV": 0.41, "mean_phonon_energy_meV": 20, "huang_rhys_factor": 20.8, "classical_barrier_to_nonradiative_capture_eV": 0.01, "emission_peak_if_radiative_eV": null, "emission_width_at_300_K_eV": null}}, "structure": {"cell": {"a": 11.38, "b": 13.171, "c": 4.144}, "sites": [["Ca", "2a", 0, 0, 0], ["Ca", "4g", 0.0888, 0.2518, 0], ["Ca", "4g", 0.175, 0.5145, 0], ["Ga", "4h", 0.1723, 0.7121, 0.5], ["As", "4g", 0.1613, 0.8185, 0], ["As", "4h", 0.019, 0.407, 0.5], ["As", "4h", 0.1561, 0.0976, 0.5]], "relaxed_in": "r²SCAN", "starting_structure": "a measured one from the Crystallography Open Database"}, "ground_state": {"method": "r²SCAN", "program": "our DFT code", "energy_above_hull_meV_per_atom": 0, "magnetic_order": "none"}, "notes_on_the_results": {"notes": ["Aligned by the mean electrostatic potential, HSE06's valence-band top lies 0.17 eV below r²SCAN's, and its conduction-band bottom 0.15 eV above r²SCAN's, whose gap is 0.37 eV with the supercell's settings. Unless it is said below, a deep level stays put while those edges move, so its depth changes by that edge's shift.", "At a charge of +1, it has 1 Ga at 2.60 Å and 6 Ca at 3.04 to 3.09 Å, where As had 1 Ga at 2.47 Å and 6 Ca at 3.00 to 3.03 Å. At a charge of 0, with one unpaired electron and 54% of the atoms' spin on two As, it has 1 Ga at 2.78 Å and 6 Ca at 3.01 to 3.07 Å, where As had 1 Ga at 2.47 Å and 6 Ca at 3.00 to 3.03 Å. At a charge of −1, it has 6 Ca at 2.98 to 3.06 Å and 1 Ga at 3.25 Å, where As had 1 Ga at 2.47 Å and 6 Ca at 3.00 to 3.03 Å, and one Ga atom has moved 0.7 Å away from the defect's site.", "At a charge of 0 the defect can capture a hole from the valence-band top, which frees 0.52 eV. The atoms then move, by 3.5 amu^½ Å in mass-weighted distance, and give 0.41 eV to phonons, so the emission peaks at 0.11 eV. Of that relaxation, 0.05 eV is the correction for the cell's size, mostly for the ions' polarisation beyond it. The motion and its forces are only those within the cell. By the forces that set off that motion, the phonons' mean energy is 20 meV, and so the Huang–Rhys factor is 21. That makes the band 0.21 eV wide at half its height in the cold, and 0.35 eV at 300 K. The two states' parabolas cross 0.01 eV up, which is the classical barrier to capture without light. Any error in HSE06's gap passes into these energies. Stiff modes rule the phonons' mean energy, so the Huang–Rhys factor is a lower bound. By these energies so much of what the capture frees goes to phonons that it would hardly give light, so its peak and width are only for information. In our tests in GaN, this method's emission peaks were 0.15 to 0.9 eV too low.", "The charge 0 is stable by only 0.01 eV, which is within this method's error, so it may not be stable at all. Only the nearest neighbours are listed, so longer bonds may be left out.", "The remaining notes are on the crystal's structure and ground state.", "In r²SCAN, a gap as narrow as this crystal's is often half the real one, or less."], "on_the_method": {"known_error": "Twenty donors' levels were 0.15 eV from measured ones on average, but the seven deeper than 0.1 eV were 0.4 off and the worst 1.4; formation energies were 0.5 eV off for Schottky and Frenkel pairs, nearly all in halides, and a like calculation of neutral oxygen vacancies was 0.8 eV off."}}, "run_times": {"this_property": ["Our DFT code, r²SCAN single point (26 atoms, 20 k-points): 24 s on 4 vCPUs (AMD EPYC).", "Our DFT code, HSE06 single point with band energies (26 atoms, 24 k-points, bands at 2 k-points): 5.7 min on 32 vCPUs (AMD EPYC).", "Our DFT code, r²SCAN single point with band energies (26 atoms, 32 k-points, bands at 4 k-points): 29 s on 4 vCPUs (AMD EPYC).", "Our DFT code, r²SCAN DFPT permittivity and Born charges with their ground state (26 atoms, 12 k-points): 6.8 min on 16 vCPUs (AMD EPYC).", "Our DFT code, r²SCAN DFPT Γ-point phonons with their ground state (26 atoms, 12 k-points): 34 min on 16 vCPUs (AMD EPYC).", "pydefect, finite-size charge corrections, 20 runs: 2 to 3 s each on 4 vCPUs (AMD EPYC), summing to 51 s.", "Its runs, timed or not, include those on the perfect crystal, and any on an element, but not those behind its hull of competing phases."]}}